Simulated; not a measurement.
{"formula": "Co2MnGe", "space_group": "Fm-3m", "property": "surface energy and work function", "of": {"face": "(1 1 1)", "termination": "half a plane of Mn, with Co at 0.82 Å beneath it as cut"}, "method": {"name": "r²SCAN on a slab", "program": "dft", "known_error": "In our r²SCAN tests on four faces of Fe and Ni, work functions were 0.25 to 1.0 eV too low, and Fe's mean surface energy matched measurement; other magnets' are untested."}, "notes": ["The slab was started in the crystal's magnetic order, and no other was tried at the face.", "The surface stress is rough: in our test on one face of a metal, it went from 0.8 to 1.9 N/m with the mesh and the thickness.", "The moments are sizes, for each element's outermost atoms, however deep those lie. Each is within a sphere whose radius is about 0.4 of its atom's shortest bond, so a change in that bond at the face changes the value by that alone.", "The cut leaves half of one plane on each side, and a face that ends in a whole plane can have very different values.", "The cut breaks 28.6 Co–Mn (2.46 Å), 21.4 Co–Co (2.84 Å), 21.4 Mn–Ge (2.84 Å) and 14.3 Co–Ge (2.46 Å) bonds per nm², for the two new faces together.", "The slab is bare and stoichiometric. A learned potential (PET-OMat) chose its cut and starting positions, from which r²SCAN relaxed it. A reconstruction may have been missed, and no other thickness was tried.", "The remaining notes are on the crystal's structure and ground state.", "r²SCAN can give a metal moments that are too large, or that the real one lacks, and can choose the wrong order."], "structure": {"cell": {"a": 5.685}, "sites": [["Co", "8c", 0.25, 0.25, 0.25], ["Mn", "4a", 0, 0, 0], ["Ge", "4b", 0.5, 0.5, 0.5]], "relaxed_in": "r²SCAN", "starting_structure": "a calculated one from the Materials Project", "slab": {"atoms": 32, "thickness_A": 13.1, "surface_cell": {"a": 4.02, "b": 6.96, "gamma": 90.0}}}, "values": {"surface_energy_J_per_m2": 2.44, "work_function_eV": 3.92, "tensile_surface_stress_averaged_over_directions_N_per_m": 1.3, "outer_atoms_move_out_from_slab_middle_A": {"Mn": -0.05}, "moment_within_spheres_of_topmost_atoms_μB": {"Mn": 3.82, "Co": 1.47}, "their_moment_within_spheres_in_the_crystal_μB": {"Mn": 3.17, "Co": 1.04}}, "ground_state": {"method": "r²SCAN", "program": "dft", "energy_above_hull_meV_per_atom": 0, "magnetic_order": "ferromagnetic"}, "notes_on_the_results": {"notes": ["Another cut of this face gives 2.38 J/m², as the mean of its two sides.", "Another cut of this face gives 2.34 J/m², as the mean of its two sides."]}, "run_times": {"this_property": ["The learned potential PET-OMat, screening and relaxations of candidate slabs, 3 runs (at most 96 atoms): from 19 s (1 face) to 69 s (7 faces) on 16 vCPUs, summing to 1.9 min.", "r²SCAN relaxation in a fixed cell, 5 runs (spin-polarised, cell with vacuum): from 4.7 min (16 atoms, 81 k-points, 6 steps) to 21 min (32 atoms, 54 k-points, 6 steps) on 16 vCPUs (AMD EPYC), summing to 67 min.", "r²SCAN single point, 6 runs (spin-polarised): from 50 s (16 atoms, 196 k-points, cell with vacuum) to 19 min (32 atoms, 112 k-points, cell with vacuum) on 16 vCPUs, summing to 34 min.", "r²SCAN single point, 3 runs (4 atoms, spin-polarised): from 72 s (4,508 k-points) to 3.1 min (4,620 k-points) on 4 vCPUs, summing to 6.9 min.", "r²SCAN relaxation in a fixed cell, with its SCF unconverged (16 atoms, 81 k-points, spin-polarised, cell with vacuum, 1 step): 2.0 min on 16 vCPUs (AMD EPYC).", "Together these used 28 vCPU-hours.", "These runs were for 5 cuts of its faces together."]}}